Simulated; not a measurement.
{"formula": "Mg2Ag2Bi", "space_group": "P4/mbm", "property": "Bader charges", "method": {"name": "r²SCAN, with Bader's analysis of the density", "program": "our DFT code", "known_error": "In our tests on over 100 crystals, our DFT code's and VASP's mean charges of an element differed by 0.01 e in the median, and by about 0.3 e at most, in perchlorates, where our DFT code's match a calculation with all the electrons."}, "notes": ["A Bader charge is not an oxidation state: in a salt it's usually smaller, and in an alloy it also counts how the atoms share the space.", "Our own script averages the atoms' charges, and gives any maximum of the density on a bond between two like atoms of a non-metal or metalloid to those atoms.", "Electrons between the atoms, as in an electride, count as an atom's unless the density has a maximum there.", "The values leave out spin–orbit coupling."], "structure": {"cell": {"a": 8.031, "c": 3.279}, "sites": [["Mg", "4g", 0.1654, 0.6654, 0], ["Ag", "4h", 0.3742, 0.8742, 0.5], ["Bi", "2b", 0, 0, 0.5]], "relaxed_in": "r²SCAN", "starting_structure": "a calculated one from the Alexandria database"}, "values": {"mean_charges_e": {"Mg": 1.53, "Ag": -1.29, "Bi": -0.47}, "mean_basin_volumes_Å3": {"Mg": 7.1, "Ag": 29.2, "Bi": 33.0}}, "ground_state": {"method": "r²SCAN", "program": "our DFT code", "energy_above_hull_meV_per_atom": 131, "magnetic_order": "none"}, "run_times": {"this_property": ["Our DFT code, r²SCAN single point with Bader charges (10 atoms, 396 k-points): 25 s on 4 vCPUs (AMD EPYC)."]}}